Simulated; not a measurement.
{"formula": "RbGeVTe3", "space_group": "P2_1/m", "property": "band gap", "method": {"name": "HSE06, without phonons or spin–orbit coupling, but for the values that name the coupling", "program": "dft", "known_error": "In our tests on 44 magnetic insulators of 3d metals, HSE06 missed the measured gap, mostly an edge of absorption, by 0.7 eV on average, and was usually too wide."}, "notes": ["The least direct gap is taken within one spin.", "HSE06's band edges were sought on its k-mesh, at points where the ground state's bands lie at or near their edges, and where its own levels pointed to a narrower gap. So a place that symmetry doesn't fix is usually taken from those bands, and is only rough.", "HSE06 can open a false gap in a magnetic chalcogenide, pnictide or intermetallic compound of V, Cr, Fe, Co or Ni that is really a metal, or make a real gap far too wide: in one of our tests three times the measured one.", "That is with the moments along c, and is only an estimate, since a magnet's band edges may be other states in the two methods.", "Coordinates of k are in the reciprocal axes of the conventional cell.", "The remaining notes are on the crystal's structure and ground state.", "r²SCAN+rVV10 can choose the wrong magnetic order, or give one to a crystal that really has none."], "caution": "The crystal's structure or ground state is in some doubt; see the notes after the results.", "structure": {"cell": {"a": 9.137, "b": 4.067, "c": 11.12, "beta": 113.21}, "sites": [["Rb", "2e", 0.0656, 0.25, 0.2776], ["Ge", "2e", 0.4323, 0.25, 0.5493], ["V", "2e", 0.5243, 0.25, 0.1319], ["Te", "2e", 0.2864, 0.25, 0.8978], ["Te", "2e", 0.6404, 0.25, 0.7943], ["Te", "2e", 0.7484, 0.25, 0.4063]], "relaxed_in": "r²SCAN+rVV10", "starting_structure": "a calculated one from the Alexandria database"}, "values": {"band_gap_eV": 0.44, "gap_type": "between opposite spins", "valence_top_at": "zone-boundary point k = (0.5, 0, 0)", "conduction_bottom_at": "zone-boundary point k = (0.5, 0, −0.5)", "least_direct_gap_eV": 0.69, "least_direct_gap_at": "near k = (0.28, 0.09, −0.5)", "band_gap_with_spin_orbit_eV": 0.41}, "ground_state": {"method": "r²SCAN+rVV10", "program": "dft", "energy_above_hull_meV_per_atom": 42, "band_gap_eV": 0.26, "band_gap_with_spin_orbit_eV": 0.22, "magnetic_order": "ferromagnetic", "kind_of_order_is_decided_in_this_method": false}, "notes_on_the_results": {"notes": ["The valence top is in the minority spin, and the conduction bottom in the other.", "The gap with spin–orbit coupling is HSE06's, less the 0.03 eV that the coupling takes from the gap in r²SCAN+rVV10 on this structure.", "The coupling changes the ground state's gap by at most a third, and on average narrows its direct gaps by under a third of the least one, so the bands are taken not to be inverted by it.", "The remaining notes are on the crystal's structure and ground state.", "The magnetic order is undecided, since the lowest states are too close to rank with confidence.", "Calculated moments can open a gap as narrow as this crystal's in one that is really a metal, as r²SCAN's do in TaSe₂, though a real gap may also be wider."]}, "run_times": {"this_property": ["HSE06 single point with band energies, 6 runs (12 atoms, 18 k-points, spin-polarised): from 25 s (bands at 7 k-points) to 1.7 min (bands at 9 k-points) on 16 vCPUs, summing to 6.6 min.", "PBEsol+U single point, 2 runs (12 atoms, 12 k-points, spin-polarised): 25 to 29 s each on 4 vCPUs (Intel Xeon).", "PBEsol+U search for the lowest filling of the orbitals (12 atoms, 12 k-points, spin-polarised, light settings): 5.7 min on 4 vCPUs (Intel Xeon).", "Together these used 2.2 vCPU-hours."]}}